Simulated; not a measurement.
{"formula": "SrLaAuZn", "space_group": "P4mm", "property": "Bader charges", "method": {"name": "r²SCAN, with Bader's analysis of the density", "program": "our DFT code", "known_error": "In our tests on over 100 crystals, our DFT code's and VASP's mean charges of an element differed by 0.01 e in the median, and by about 0.3 e at most, in perchlorates, where our DFT code's match a calculation with all the electrons."}, "notes": ["A Bader charge is not an oxidation state: in a salt it's usually smaller, and in an alloy it also counts how the atoms share the space.", "Our own script averages the atoms' charges, and gives any maximum of the density on a bond between two like atoms of a non-metal or metalloid to those atoms.", "Electrons between the atoms, as in an electride, count as an atom's unless the density has a maximum there.", "The values leave out spin–orbit coupling."], "structure": {"cell": {"a": 3.823, "c": 7.595}, "sites": [["Sr", "1a", 0, 0, 0], ["La", "1a", 0, 0, 0.4937], ["Au", "1b", 0.5, 0.5, 0.2742], ["Zn", "1b", 0.5, 0.5, 0.7231]], "relaxed_in": "r²SCAN", "starting_structure": "a calculated one from the Alexandria database"}, "values": {"mean_charges_e": {"Sr": 1.3, "La": 1.34, "Au": -1.53, "Zn": -1.12}, "mean_basin_volumes_Å3": {"Sr": 21.3, "La": 23.9, "Au": 34.7, "Zn": 31.1}}, "ground_state": {"method": "r²SCAN", "program": "our DFT code", "energy_above_hull_meV_per_atom": 57, "magnetic_order": "none"}, "run_times": {"this_property": ["Our DFT code, r²SCAN single point with Bader charges (4 atoms, 1,960 k-points): 37 s on 4 vCPUs (AMD EPYC)."]}}